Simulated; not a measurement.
{"formula": "CaSc2TiO6", "space_group": "R3", "property": "point defect", "of": {"defect": "Ca vacancy"}, "method": {"name": "DD-RSH-CAM supercell at one k-point, with the atoms held where r²SCAN left them after a search in PBEsol, and corrected for its size", "program": "VASP 6.6.1, with our DFT code for the band gap and the permittivities, and pydefect 0.10.1 for the correction"}, "notes": ["Charges from +4 to −2 were calculated, in a supercell of 60 atoms whose images lie 9.5 Å apart. There, at one mean-value k-point, away from Γ, VASP relaxed 50 defect structures with PBEsol, and then, with r²SCAN, the best at each charge that the defect held. A relaxation stops, often at its first step in the second functional, once it is predicted to gain under 4 meV more in the first or 8 meV in the second, and that gain is counted. One that runs out of steps may have up to 50 meV left. The size correction (after Kumagai and Oba) uses a static permittivity of 21 to 22 by axis.", "At a charge of 0 or above, the vacancy's holes can bond the anions around it in many ways. So further starting structures brought those anions together, or moved one towards the empty site. The most promising new structures, if any, were also relaxed in r²SCAN, and count where it finds them clearly lower. A still lower one isn't ruled out.", "Only the nearest neighbours are listed, so longer bonds may be left out.", "The remaining notes are on the crystal's structure and ground state.", "In a wide-gap oxide of Ti, V, Nb, Ta, Mo or W, the gap in r²SCAN is typically 0 to 15% below the measured edge of absorption, by our tests."], "caution": "Some of these results are doubtful; see the notes after them.", "structure": {"cell": {"a": 5.356, "c": 14.302}, "sites": [["Ca", "3a", 0, 0, 0], ["Sc", "3a", 0, 0, 0.2195], ["Sc", "3a", 0, 0, 0.7236], ["Ti", "3a", 0, 0, 0.5177], ["O", "9b", 0.0182, 0.3345, 0.1246], ["O", "9b", 0.0786, 0.7088, 0.2828]], "relaxed_in": "r²SCAN", "starting_structure": "a calculated one from the Alexandria database"}, "values": {"host_band_gap_eV": 6.64, "stable_charges": null, "transition_levels": [{"charges": "+4/+3", "above_valence_band_eV": 1.62, "below_conduction_band_eV": 5.03}, {"charges": "+3/+1", "above_valence_band_eV": null, "below_conduction_band_eV": null}, {"charges": "+1/-1", "above_valence_band_eV": null, "below_conduction_band_eV": null}, {"charges": "-1/-2", "above_valence_band_eV": 2.29, "below_conduction_band_eV": 4.36}]}, "ground_state": {"method": "r²SCAN", "program": "our DFT code", "energy_above_hull_meV_per_atom": 74, "magnetic_order": "none"}, "notes_on_the_results": {"notes": ["VASP then ran DD-RSH-CAM on eight of the defect's structures and on the perfect cell, with the atoms held. Those are the states that were stable in r²SCAN or might become so, and the hybrid hasn't tested any other charge. The valence-band top is the perfect cell's highest level, moved by r²SCAN's step from its k-point to the true top, and the gap of 6.6 eV is DD-RSH-CAM's by our DFT code. DD-RSH-CAM's share of exact exchange falls from 100% at short range to 22% at long range, which is the inverse of the crystal's electronic permittivity, and is half way between at 0.3 Å. Where a band edge is made of d levels whose shell isn't full, DD-RSH-CAM's gap can be far too wide: by 1 to 3 eV in the monoxides from MnO to NiO (Liu et al., 2020, J. Phys.: Condens. Matter 32, 015502). In our tests it is 0.7 eV too wide in TiO₂, whose shell is empty, and in LiCoO₂, whose cobalt has no moment, it is 6.5 eV where HSE06 gives 4.2.", "The study in r²SCAN has these doubts. The closed shell at a charge of 0 came out unstable beside a stable open one, from whose structure it wasn't started. So a lower form or spin of it may have been missed, and its energy and levels aren't settled. By this method a hole also traps itself in the perfect crystal, by 0.67 eV, so no more than the rest of its depth binds it to the defect. The hybrid ran only on its structures, so a level beside a charge of 0 isn't settled here either.", "At a charge of +2 its lowest structure was run only without spin, between two states that have spin. So a lower state there may have been missed, and the level that skips it isn't settled.", "A hybrid can put a charge's structures and spins in another order than r²SCAN does, and tends to favour bonds between anions. So any other one that r²SCAN had relaxed was to be repeated too, if by r²SCAN's differences of energy it would come within 0.2 eV of being stable in DD-RSH-CAM, or within 0.8 eV where it has more such bonds than r²SCAN's choice. None came so near.", "As the Fermi level rises through the gap, the defect's charge seems to go from +4 to +3, then +1, then −1, then −2. (+4/+3) lies 1.62 eV above the valence-band top and 5.03 eV below the conduction-band bottom. (+3/+1) isn't settled, and came out 1.96 eV above the valence-band top and 4.68 eV below the conduction-band bottom. It takes more than one electron at once (negative U), and there the charge +2 lies 0.17 eV higher. (+1/−1) isn't settled, and came out 2.12 eV above the valence-band top and 4.52 eV below the conduction-band bottom. It takes more than one electron at once (negative U), and there the charge 0 lies 0.39 eV higher. (−1/−2) lies 2.29 eV above the valence-band top and 4.36 eV below the conduction-band bottom.", "At a charge of −2, its 6 nearest O (at first 2.24 to 2.49 Å away) move about 0.1 Å outwards. At a charge of −1, with one unpaired electron and 67% of the atoms' spin on one O, its 6 nearest O (at first 2.24 to 2.49 Å away) move about 0.1 Å outwards. At a charge of +1, with one unpaired electron and 73% of the atoms' spin on one O, one O atom nearby moves 2.1 Å, into the empty site, and then has 1 O at 1.36 Å. At a charge of +3, with one unpaired electron and 90% of the atoms' spin on two O, one O atom nearby moves 2.3 Å, into the empty site, and then has 2 O at 1.31 to 1.41 Å. At a charge of +4, one O atom nearby moves 2.4 Å, into the empty site, and then has 2 O at 1.44 Å, while one other O atom moves 1.5 Å, and 4 atoms have between them formed 3 O–O bonds of 1.43 to 1.47 Å.", "At a charge of +3, DD-RSH-CAM leaves a force of 2.1 eV/Å, net of any in the perfect cell, on an atom, so that state might gain up to some tenths of an eV by relaxing. With self-interaction taken out, the study in r²SCAN traps a hole 1.31 eV from the valence-band top, at a charge of −1. Methods can differ by half an eV or more on such a carrier, even on one structure.", "Where this defect's charge is +4, +3, +2 or +1, an atom has left its site, or a carrier lies some way off, so the defect has no clear centre. The size correction's point charge is then put at whichever of several places, among the defect's parts, makes the correction largest. One point charge describes so extended a defect only roughly, so those energies and their levels are less sure.", "In the study in r²SCAN, the last hole at a charge of +4 is bound hardly more deeply, if at all, than one that traps itself in the perfect crystal, which gains 0.67 eV with its self-interaction avoided. So it may belong or pass to the host, and that charge may not be stable."], "on_the_method": {"known_error": "This sort of defect wasn't checked systematically, but donors' levels deeper than 0.1 eV were 0.4 eV from measured ones on average, and anion vacancies' 0.2 eV."}}, "run_times": {"this_property": ["Our DFT code, r²SCAN DFPT permittivity and Born charges with their ground state (10 atoms, 98 k-points, further k-points of its own for the field's response): 5 s on 16 vCPUs (AMD EPYC).", "Our DFT code, RPA@r²SCAN dielectric matrix at one q-point with its ground state (10 atoms, 4 k-points, 1,063 empty bands, 150 eV screening cutoff): 12 s on 16 vCPUs (Intel Xeon).", "Our DFT code, DD-RSH-CAM single point (10 atoms, 50 k-points): 11 s on 16 vCPUs (AMD EPYC).", "Our DFT code, DD-RSH-CAM's screened stand-in single point with band energies (10 atoms, 50 k-points, bands at 3 k-points): 86 s on 16 vCPUs (Intel Xeon).", "Our DFT code, r²SCAN single point (10 atoms, 98 k-points): 8 s on 4 vCPUs (Intel Xeon).", "Our DFT code, HSE06 single point with band energies (10 atoms, 50 k-points, bands at 3 k-points): 33 s on 16 vCPUs (AMD EPYC).", "Our DFT code, r²SCAN single point with band energies (10 atoms, 196 k-points, bands at 4 k-points): 16 s on 4 vCPUs (AMD EPYC).", "Our DFT code, r²SCAN DFPT Γ-point phonons, permittivity and Born charges with their ground state (10 atoms, 98 k-points, further k-points of its own for the field's response): 20 s on 16 vCPUs (AMD EPYC).", "pydefect, finite-size charge corrections, 62 runs: 2 to 3 s each on 4 vCPUs (AMD EPYC), summing to 2.3 min.", "Its runs, timed or not, include those on the perfect crystal, and the semilocal search for the defect's structures."]}}